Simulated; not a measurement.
{"material": "amorphous SiO₂/largely crystalline HfO₂ with an oxide layer of 75% Ti and 25% Pm", "family": "dipole layers between amorphous silica and largely crystalline hafnia", "design": {"dopant": "Ti", "codopant": "Pm", "share": 25}, "added_cations_1e14_per_cm2": {"Pm": 1.81, "Ti": 5.44}, "method": "Learned potentials made this structure. NEP89 quenched the two films, and PET-MAD relaxed them, and then, with every mass set to 25 u, melted the middle of the stack at 5000 K, held it at 3200 K for 4.5 ps, cooled it to 1400 K in 9 ps and then to 100 K, and relaxed it. r²SCAN in our DFT code at 500 eV (PAW, Γ point, dipole correction) then relaxed it for up to 12 steps, towards 0.12 eV/Å. Atoms tagged 0 stayed where the potentials put them, and those tagged 2 moved as one body. The undoped stacks' and crystalline oxides' values were calculated beforehand in our DFT code, with the same PAW files. A threshold shift is the vacuum step of a blank, which is the same stack with a layer of HfO₂, less this stack's. The learned potential is poor for open 4f shells, so it melted La in place of Pm, and only the DFT relaxation tells the two apart. There Pm is trivalent, with its 4f electrons held in the core, so their levels are left out of the gap.", "check_against_measurements": "This method missed its check: for six elements, differences between mean shifts were 0.32 V off, where 0.25 was allowed and predicting no change gives 0.44. That supports a large change's direction, and not its size. The other quantities are unchecked. No measured shift was compared for Pm. Measured with Ti alone, in other stacks: about +0.25 V for 1 nm of its oxide (Maeng et al., Applied Physics Letters 96, 082905, 2010).", "limits": "There is no silicon channel, gate metal or fixed charge, and the layer was put at the interface by hand. The potentials have no explicit long-range electrostatics. PET-MAD's energies favour large dipoles more than r²SCAN's do, so it probably exaggerates differences between layers. The slab's free faces can set its gap. The melt's height is fixed by an assumed volume for each oxide, which the added thickness mostly repeats.", "note": "This is one small glass. Its step scatters from glass to glass by 0.6 to 1.2 V, depending on the layer, so only the mean of many is a prediction. A state's shares are as our DFT code divides it among the atoms, and another division would give other shares.", "caution": "Some of these results are doubtful; see the notes after them.", "zero_of_the_shifts": "The blank only adds HfO₂ to HfO₂, which should shift nothing, yet its vacuum step lies 0.26 ± 0.05 V from that of the stack with no layer, for an unknown cause. So the zero of these shifts is unsure by about that much, and those from the blank were mostly more negative than the measured ones. This layer's mean shift is negative from the blank and positive from the stack with no layer, so the calculation doesn't show which way it moves a threshold.", "threshold_shift_of_all_cells_V": {"mean": -0.133, "standard_error": 0.073, "cells": 127, "mean_from_the_stack_with_no_layer": 0.135}, "r2SCAN": {"vacuum_step_hafnia_less_silica_eV": -1.458, "slab_gap_eV": 3.178, "highest_filled_state_shares": {"Si": 0.04, "O": 0.93, "Hf": 0.0, "Ti": 0.0, "Pm": 0.03}, "lowest_empty_state_shares": {"Si": 0.01, "O": 0.2, "Hf": 0.01, "Ti": 0.77, "Pm": 0.0}, "threshold_shift_V": -0.069, "largest_force_left_eV_per_angstrom": 0.083, "dopants": {"Pm": {"effective_coordination_number": 4.33, "oxygen_bond_angstrom": 2.289, "share_of_its_oxygens_on_Si": 0.67, "share_of_its_oxygens_on_Hf": 0.22}, "Ti": {"effective_coordination_number": 4.46, "oxygen_bond_angstrom": 1.885, "share_of_its_oxygens_on_Si": 0.3, "share_of_its_oxygens_on_Hf": 0.65}}, "Si_O_Si_bridges": 41, "oxygens_on_one_Si": 14, "O_O_bonds": 0}, "structure_from_the_learned_potentials": {"cell_angstrom": [10.5, 10.5, 29.0], "elements": "Si O O O O O O O O O Si O Si O O Si Si Si O O O O Si O O O O O Si O O Si O O O Si Si O O O O O O O O Si O Si O O Si Si Si O Si Si Si Si O O Si O O Si O O O Si O O Si O O O Hf Hf Hf O O Hf Hf O O O O Hf O O O Hf O O Hf O O O Hf O O Hf Hf Hf O Hf O O O O Hf O Hf O O O Hf Hf O O O O Hf O Hf O Hf O O O O Hf O O O O O O O Hf O O O O Hf Hf O Ti O O O O O O Ti Ti O Ti Ti O Ti O Pm Pm O O O O O", "tags": "10111111100010110000100100100100111111000100100010111111100011001100011121121111111122221112121212122121122122222111212221212212122211211121122211111111111111111111111", "positions_angstrom": [[8.79, 4.081, 13.298], [1.604, 3.578, 8.669], [8.717, 1.539, 9.988], [6.409, 2.212, 11.324], [0.515, 9.564, 15.766], [8.065, 9.562, 9.743], [7.716, 0.178, 12.03], [4.007, 6.401, 10.752], [5.575, 9.627, 10.73], [5.848, 6.997, 9.032], [1.526, 3.075, 7.136], [8.261, 9.441, 5.405], [7.932, 1.688, 11.427], [1.726, 1.472, 7.071], [9.878, 7.184, 11.812], [10.083, 6.78, 10.249], [8.939, 3.014, 6.051], [4.393, 4.19, 7.078], [9.164, 0.213, 7.528], [5.529, 4.785, 6.02], [0.663, 0.425, 13.388], [5.599, 0.946, 6.234], [9.341, 0.075, 5.91], [0.763, 7.775, 9.723], [7.541, 5.536, 7.589], [2.897, 3.779, 6.472], [8.17, 5.446, 12.635], [0.413, 10.182, 5.648], [8.28, 0.438, 8.848], [2.147, 4.6, 11.219], [4.138, 5.215, 8.311], [7.196, 8.347, 6.037], [0.556, 2.696, 10.873], [7.401, 8.046, 11.946], [4.214, 1.338, 10.145], [0.532, 0.514, 14.968], [2.05, 8.568, 9.122], [7.982, 3.821, 14.672], [1.435, 9.415, 7.888], [3.192, 10.084, 6.0], [8.231, 4.339, 5.348], [3.963, 1.881, 12.618], [5.116, 2.912, 7.774], [6.744, 0.899, 8.563], [8.581, 6.846, 9.61], [7.1, 5.345, 6.03], [7.702, 2.66, 7.075], [7.386, 6.855, 8.533], [2.898, 9.522, 10.162], [7.171, 6.848, 5.349], [4.805, 2.324, 11.297], [4.302, 6.549, 9.167], [4.712, 8.096, 15.501], [8.692, 2.75, 12.373], [4.339, 10.256, 9.835], [8.505, 7.058, 12.672], [7.174, 9.434, 11.116], [1.708, 10.411, 6.632], [7.702, 8.119, 7.566], [9.097, 1.572, 5.259], [3.646, 5.09, 11.621], [3.73, 5.338, 13.216], [4.488, 10.1, 8.229], [6.295, 1.896, 7.372], [0.009, 5.246, 9.97], [4.293, 1.676, 16.526], [5.653, 8.899, 6.055], [4.717, 10.113, 6.62], [10.487, 3.394, 6.562], [4.592, 3.904, 11.058], [1.04, 4.004, 10.127], [3.182, 7.544, 8.556], [4.645, 5.968, 23.74], [3.398, 8.463, 14.627], [5.215, 9.245, 18.528], [6.083, 9.472, 22.214], [1.759, 7.971, 15.731], [6.325, 2.449, 19.958], [5.07, 3.471, 14.705], [2.316, 0.787, 19.655], [2.337, 7.888, 19.554], [8.65, 7.472, 14.259], [8.984, 5.838, 19.755], [1.168, 6.266, 19.736], [2.203, 5.97, 23.689], [0.833, 2.471, 22.209], [9.895, 9.47, 23.74], [4.969, 0.721, 21.923], [6.38, 5.973, 19.964], [2.508, 2.615, 16.955], [6.434, 9.393, 20.15], [10.218, 7.721, 21.926], [5.405, 5.937, 17.884], [4.97, 7.719, 21.927], [0.927, 2.273, 20.126], [10.219, 4.221, 21.924], [5.462, 2.502, 17.983], [2.203, 2.471, 23.682], [4.218, 4.249, 17.274], [8.749, 4.219, 23.318], [6.086, 2.47, 22.219], [7.798, 4.151, 19.725], [9.895, 5.97, 23.74], [10.195, 9.434, 17.98], [3.596, 9.697, 19.589], [4.969, 4.219, 21.926], [2.244, 0.718, 21.727], [9.125, 3.931, 18.102], [0.834, 5.971, 22.214], [2.203, 9.474, 23.687], [3.497, 4.218, 23.315], [7.454, 2.473, 23.696], [7.497, 4.216, 21.733], [4.113, 7.267, 18.771], [7.906, 7.562, 19.609], [10.497, 5.63, 18.177], [7.496, 0.726, 21.734], [3.561, 2.113, 18.846], [7.496, 7.72, 21.732], [4.644, 9.469, 23.738], [3.497, 0.718, 23.312], [8.868, 9.381, 19.582], [6.083, 5.969, 22.216], [6.297, 0.499, 18.148], [3.498, 7.719, 23.316], [7.454, 9.474, 23.687], [1.021, 3.706, 17.864], [2.247, 4.222, 21.728], [1.006, 9.53, 19.984], [8.748, 7.72, 23.316], [9.897, 2.469, 23.738], [10.218, 0.72, 21.922], [6.615, 7.77, 17.99], [8.883, 2.389, 19.995], [4.644, 2.468, 23.741], [1.591, 8.515, 17.757], [9.673, 1.296, 15.429], [7.737, 0.657, 19.641], [7.454, 5.971, 23.689], [9.487, 7.492, 17.903], [4.473, 6.545, 16.007], [2.246, 7.72, 21.732], [0.834, 9.47, 22.212], [8.749, 0.72, 23.317], [7.118, 5.956, 16.375], [4.049, 4.755, 14.99], [6.224, 8.202, 14.941], [9.665, 5.216, 16.135], [9.192, 0.851, 18.073], [4.597, 9.252, 16.627], [6.957, 0.54, 14.83], [10.388, 4.22, 13.672], [7.986, 4.265, 16.411], [10.324, 2.374, 18.669], [7.265, 2.438, 16.765], [0.717, 5.24, 15.118], [7.769, 7.752, 15.824], [2.285, 4.034, 15.251], [8.054, 0.808, 16.137], [1.211, 1.061, 17.94], [4.798, 0.87, 14.544], [1.508, 2.43, 12.826], [6.59, 4.279, 18.099], [1.418, 6.192, 16.715], [1.846, 1.433, 15.388], [0.983, 6.798, 14.327], [8.42, 9.388, 16.538]]}, "structure_after_r2SCAN": {"cell_angstrom": [10.5, 10.5, 29.0], "elements": "Si O O O O O O O O O Si O Si O O Si Si Si O O O O Si O O O O O Si O O Si O O O Si Si O O O O O O O O Si O Si O O Si Si Si O Si Si Si Si O O Si O O Si O O O Si O O Si O O O Hf Hf Hf O O Hf Hf O O O O Hf O O O Hf O O Hf O O O Hf O O Hf Hf Hf O Hf O O O O Hf O Hf O O O Hf Hf O O O O Hf O Hf O Hf O O O O Hf O O O O O O O Hf O O O O Hf Hf O Ti O O O O O O Ti Ti O Ti Ti O Ti O Pm Pm O O O O O", "tags": "10111111100010110000100100100100111111000100100010111111100011001100011121121111111122221112121212122121122122222111212221212212122211211121122211111111111111111111111", "positions_angstrom": [[8.729, 4.066, 13.21], [1.604, 3.578, 8.669], [8.666, 1.544, 9.99], [6.313, 2.094, 11.415], [0.423, 9.532, 15.568], [8.062, 9.551, 9.723], [7.729, 0.124, 12.022], [3.969, 6.385, 10.726], [5.564, 9.624, 10.714], [5.848, 6.997, 9.032], [1.526, 3.075, 7.136], [8.261, 9.441, 5.405], [7.868, 1.638, 11.422], [1.726, 1.472, 7.071], [9.863, 7.21, 11.794], [10.091, 6.791, 10.239], [8.939, 3.014, 6.051], [4.393, 4.19, 7.078], [9.164, 0.213, 7.528], [5.529, 4.785, 6.02], [0.513, 0.466, 13.198], [5.599, 0.946, 6.234], [9.341, 0.075, 5.91], [0.774, 7.778, 9.721], [7.541, 5.536, 7.589], [2.897, 3.779, 6.472], [8.147, 5.435, 12.533], [0.413, 10.182, 5.648], [8.28, 0.438, 8.848], [2.149, 4.519, 11.244], [4.138, 5.215, 8.311], [7.196, 8.347, 6.037], [0.487, 2.698, 10.848], [7.356, 8.007, 11.888], [4.19, 1.34, 10.093], [0.388, 0.486, 14.778], [2.054, 8.57, 9.119], [7.862, 3.822, 14.551], [1.435, 9.415, 7.888], [3.192, 10.084, 6.0], [8.231, 4.339, 5.348], [3.78, 1.885, 12.543], [5.116, 2.912, 7.774], [6.744, 0.899, 8.563], [8.59, 6.834, 9.597], [7.1, 5.345, 6.03], [7.702, 2.66, 7.075], [7.386, 6.855, 8.533], [2.897, 9.513, 10.168], [7.171, 6.848, 5.349], [4.727, 2.306, 11.277], [4.299, 6.556, 9.15], [4.614, 8.068, 15.317], [8.616, 2.736, 12.316], [4.328, 10.252, 9.824], [8.471, 7.044, 12.607], [7.164, 9.413, 11.085], [1.708, 10.411, 6.632], [7.702, 8.119, 7.566], [9.097, 1.572, 5.259], [3.641, 5.068, 11.593], [3.737, 5.339, 13.182], [4.488, 10.1, 8.229], [6.295, 1.896, 7.372], [0.042, 5.264, 9.978], [4.138, 1.6, 16.436], [5.653, 8.899, 6.055], [4.717, 10.113, 6.62], [10.487, 3.394, 6.562], [4.608, 3.894, 11.036], [1.027, 3.99, 10.124], [3.192, 7.559, 8.539], [4.526, 5.937, 23.584], [3.303, 8.438, 14.441], [5.1, 9.22, 18.351], [5.965, 9.44, 22.058], [1.675, 7.951, 15.568], [6.205, 2.405, 19.811], [4.957, 3.34, 14.607], [2.204, 0.761, 19.5], [2.224, 7.873, 19.394], [8.596, 7.432, 14.202], [8.867, 5.811, 19.614], [1.062, 6.243, 19.582], [2.085, 5.939, 23.533], [0.715, 2.439, 22.052], [9.777, 9.438, 23.584], [4.85, 0.69, 21.766], [6.263, 5.959, 19.811], [2.369, 2.559, 16.807], [6.313, 9.36, 19.986], [10.099, 7.689, 21.77], [5.292, 5.919, 17.738], [4.851, 7.688, 21.771], [0.804, 2.24, 19.972], [10.101, 4.19, 21.768], [5.334, 2.465, 17.852], [2.085, 2.439, 23.526], [4.113, 4.223, 17.078], [8.631, 4.187, 23.161], [5.968, 2.438, 22.063], [7.676, 4.125, 19.579], [9.777, 5.938, 23.584], [10.069, 9.397, 17.82], [3.482, 9.681, 19.407], [4.85, 4.187, 21.77], [2.126, 0.686, 21.571], [9.009, 3.907, 17.978], [0.716, 5.94, 22.058], [2.085, 9.442, 23.531], [3.378, 4.186, 23.158], [7.336, 2.441, 23.54], [7.378, 4.184, 21.577], [4.003, 7.259, 18.616], [7.789, 7.534, 19.459], [10.388, 5.6, 18.039], [7.378, 0.694, 21.577], [3.433, 2.123, 18.728], [7.377, 7.688, 21.576], [4.526, 9.438, 23.582], [3.379, 0.687, 23.156], [8.757, 9.344, 19.429], [5.965, 5.937, 22.06], [6.202, 0.468, 17.985], [3.38, 7.687, 23.16], [7.335, 9.442, 23.531], [0.898, 3.676, 17.707], [2.128, 4.19, 21.572], [0.897, 9.504, 19.836], [8.63, 7.688, 23.16], [9.779, 2.437, 23.581], [10.099, 0.688, 21.766], [6.508, 7.75, 17.827], [8.757, 2.357, 19.853], [4.526, 2.436, 23.585], [1.46, 8.489, 17.602], [9.525, 1.229, 15.292], [7.628, 0.619, 19.491], [7.336, 5.94, 23.533], [9.358, 7.451, 17.736], [4.36, 6.536, 15.878], [2.128, 7.688, 21.576], [0.715, 9.439, 22.056], [8.631, 0.688, 23.161], [7.002, 5.912, 16.261], [3.986, 4.678, 14.921], [6.14, 8.129, 14.799], [9.57, 5.165, 16.008], [9.083, 0.821, 17.938], [4.497, 9.232, 16.441], [6.757, 0.49, 14.744], [10.325, 4.157, 13.594], [7.872, 4.231, 16.292], [10.195, 2.345, 18.524], [7.153, 2.421, 16.637], [0.648, 5.207, 15.019], [7.662, 7.718, 15.729], [2.202, 3.986, 15.101], [7.901, 0.769, 16.007], [1.113, 1.038, 17.783], [4.647, 0.942, 14.442], [1.425, 2.454, 12.783], [6.446, 4.244, 17.978], [1.326, 6.172, 16.589], [1.697, 1.415, 15.214], [0.92, 6.746, 14.194], [8.312, 9.368, 16.408]]}, "notes_on_the_results": {"known_limit": "Where our DFT code holds a lanthanide's 4f shell in the core, it uses pslibrary's PAW files with an added f projector. That projector was set by agreement with VASP, so a repeat in VASP isn't wholly independent. "}, "run_times": ["melt and quench of 2 cells with the learned potential PET-MAD, 64 runs (167 atoms): 2,032 to 8,424 s each on 4 vCPUs (AMD EPYC, Intel Xeon).", "r²SCAN relaxation in our DFT code, 128 runs (167 atoms): 123 to 1,285 s each on 16 vCPUs (AMD EPYC, Intel Xeon).", "HSE06 single point in our DFT code, 4 runs (167 atoms): 502 to 1,219 s each on 16 vCPUs (AMD EPYC, Intel Xeon)."]}